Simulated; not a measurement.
{"title": "SiH₄(g) → SiH₃* + H*, at the two atoms of one dimer (bare Si and bare Si) on Si₀.₅Ge₀.₅(001)-2×1, strained to the lattice of Si (−2.0%)", "sort": "dissociative adsorption", "process": "epitaxy on Si₀.₅Ge₀.₅ from the vapour, or its doping, pretreatment or contamination", "equation": "SiH₄(g) → SiH₃* + H*", "surface": "Si₀.₅Ge₀.₅(001)-2×1, strained to the lattice of Si (−2.0%): rows of dimers, eight to a cell. It is clean. The site is the two atoms of one dimer (Si and Si), which are bare. In the equation, * marks a group on the surface.", "molecules": ["silane"], "series": [{"series": "dissociative adsorption, as the crystal changes (reaction: SiH₄(g) → SiH₃* + H*; face: (001)-2×1; cover of the other sites: none; strain: that of growth on Si; at the two atoms of one dimer (bare Si and bare Si))", "what_changes": "the crystal", "here": "Si₀.₅Ge₀.₅"}, {"series": "dissociative adsorption, as the reaction changes (crystal: Si₀.₅Ge₀.₅; face: (001)-2×1; cover of the other sites: none; strain: that of growth on Si; at the two atoms of one dimer (bare Si and bare Si))", "what_changes": "the reaction", "here": "SiH₄(g) → SiH₃* + H*"}, {"series": "dissociative adsorption, as the site's atoms change (reaction: SiH₄(g) → SiH₃* + H*; crystal: Si₀.₅Ge₀.₅; face: (001)-2×1; cover of the other sites: none; site: the two atoms of one dimer; strain: that of growth on Si)", "what_changes": "the site's atoms", "here": "at the two atoms of one dimer (bare Si and bare Si)"}, {"series": "dissociative adsorption, as the strain changes (reaction: SiH₄(g) → SiH₃* + H*; crystal: Si₀.₅Ge₀.₅; face: (001)-2×1; cover of the other sites: none; at the two atoms of one dimer (bare Si and bare Si))", "what_changes": "the strain", "here": "that of growth on Si"}], "method": {"slab": "The slab has 7 atomic layers, and was built, before its strain, at the weighted mean of the r²SCAN+rVV10 lattice constants of Si and Ge. Its atoms are in one fixed random arrangement, apart from the site's, and other arrangements would give other values. Its lowest two layers are held, as is the underside's ending of H. The top's reconstruction and cover were chosen, and weren't tested against others. For this record DFT relaxed all but the 64 held atoms of the slab's 144 (Ge₅₅Si₅₇H₃₂), in a periodic cell of 15.37 by 15.37 Å at 90° (2.36 nm²) that is 25 Å high.", "dft": "Plane-wave PAW DFT in our DFT code, with a cutoff of 510 eV (around which the plane waves fade out), the single k-point (0.25, 0.25), Gaussian smearing of 0.02 eV and a dipole correction. Each gas is one molecule in a box, at the same cutoff. Structures were converged on r²SCAN+rVV10's own forces, to 0.03 eV/Å unless a doubt says otherwise, by our optimiser, in which a learned potential only chooses the next point. Each energy is then a single point with a search for lower electronic states, magnetic ones included. The values in HSE06-D3(BJ), rev-vdW-DF2 and RPBE are such single points on r²SCAN+rVV10's structures, and not those methods' own minima or saddles. RPBE has no dispersion term, so can put a state that dispersion binds, as it does a large adsorbed molecule, far too high.", "search": "Paths were searched with the potential PET-MAD (PET-MAD-S 1.6, learned from r²SCAN without spin), with D3(BJ) added. From 2 choices of reacting atoms it relaxed 197 poses with the bonds half made, tried to climb from 11 of them to saddles, and drove the bonds from 20 other starts, and found 12 paths, repeats included. Some of those tries were on this slab with its other bare atoms of group IV capped by H, since the potential can let them catch the fragments. A saddle from there was only a first guess on the bare slab. 2 of the lowest paths were then tried in DFT. The record gives one that runs downhill from the gas if there is one, and otherwise the lowest, preferring those without side reactions. Each saddle has a negative curvature in DFT, and was followed down on both sides. A lower path, or another reaction altogether, may exist. Any barrier between the gas and the path's start wasn't searched for in DFT.", "zero_point_terms": "They are harmonic, from the vibrations of 11 atoms at and around the reacting bonds, with all the others held. Each is for r²SCAN+rVV10's own states, and needn't suit a method whose value is between others.", "warnings": "The optimiser's points go through the program's interface for dynamics, which can warn of a trajectory's energy whenever the search jumps to an unrelated structure. A real change of electronic state at a given structure shows against its single point, and is then listed as a doubt."}, "known_errors": ["This sort of step missed our check against measurements. Against 3 measured activation energies of hydrides' and HCl's sticking on Si(001) and Ge(001), with zero-point terms added and the lowest of our mechanisms for each, r²SCAN+rVV10 was off by 0.33 eV on average (98% of their mean size), and too low in each. On the same structures the error was 0.26 eV (77%) in HSE06-D3(BJ), 0.21 eV (62%) in rev-vdW-DF2, 0.19 eV (57%) in RPBE. An apparent activation energy of sticking is only a rough measure of the saddle's energy from the gas.", "In 94 random steps of this kind, a second search with two to four times the tries found a path more than 0.1 eV lower, or one with no barrier, in 6, where barriers averaged 1.0 eV. Six slower ones hadn't ended, and neither search can find a mechanism that wasn't among its routes.", "On our structures, mostly of non-metals, VASP's single points repeated 133 of r²SCAN+rVV10's barriers to 0.008 eV on average (1% of their mean size), and 159 reaction energies to 0.012 eV (1%). A finer k-mesh moved such values by under 0.01 eV on average (under 1%), and by 0.17 eV at most.", "Energies are electronic ones, extrapolated to no smearing, with no zero-point, thermal or entropy terms and no spin–orbit coupling. They hold for this slab and coverage, and the slab's size wasn't varied for this case."], "reacting_bonds": {"site_and_mechanism": "SiH₃ goes to a surface Si atom and H to the other", "bonds_to_form": ["Si145–Si11", "H146–Si12"], "bonds_to_break": ["Si145–H146"]}, "outcome": "One saddle was found on the path.", "values": [{"quantity": "barrier", "definition": "The energy of the saddle less that of the adsorbed complex. The path itself starts 0.15 eV above the latter, and no barrier between those two was calculated.", "eV": {"r²SCAN+rVV10": 0.42, "HSE06-D3(BJ)": 0.5, "rev-vdW-DF2": 0.5, "RPBE": 0.27}, "agreement": "The slab's 3 methods with dispersion span 0.08 eV, or 19% of r²SCAN+rVV10's value.", "zero_point_term_to_add_eV": {"r²SCAN+rVV10": -0.03}}, {"quantity": "saddle's energy from the gas", "definition": "The energy of the saddle less that of the reactants apart. It's negative where the saddle lies below the gas's level.", "eV": {"r²SCAN+rVV10": -0.09, "HSE06-D3(BJ)": -0.14, "rev-vdW-DF2": 0.07, "RPBE": 0.42}, "agreement": "The slab's 3 methods with dispersion disagree on the sign, and span 0.21 eV. RPBE, without dispersion, has the opposite sign to r²SCAN+rVV10.", "zero_point_term_to_add_eV": {"r²SCAN+rVV10": 0.02}}, {"quantity": "reverse barrier", "definition": "The energy of the saddle less that of the path's end.", "eV": {"r²SCAN+rVV10": 2.09, "HSE06-D3(BJ)": 2.09, "rev-vdW-DF2": 1.97, "RPBE": 1.98}, "agreement": "The slab's 3 methods with dispersion span 0.12 eV, or 6% of r²SCAN+rVV10's value.", "zero_point_term_to_add_eV": {"r²SCAN+rVV10": -0.04}}, {"quantity": "largest rise", "definition": "Each method's own largest rise from one state to a later one, between the reactants and the products, among the states that it calculated. In r²SCAN+rVV10 it's from the adsorbed complex to the saddle.", "eV": {"r²SCAN+rVV10": 0.42, "HSE06-D3(BJ)": 0.5, "rev-vdW-DF2": 0.5, "RPBE": 0.42}, "agreement": "The slab's 3 methods with dispersion span 0.08 eV, or 19% of r²SCAN+rVV10's value.", "zero_point_term_to_add_eV": {"r²SCAN+rVV10": -0.03}}, {"quantity": "adsorption energy", "definition": "The energy of the adsorbed complex less that of the reactants apart. It's negative where the gas binds, before it reacts. Only places near the reacting sites were searched.", "eV": {"r²SCAN+rVV10": -0.51, "HSE06-D3(BJ)": -0.64, "rev-vdW-DF2": -0.43, "RPBE": 0.15}, "agreement": "The slab's 3 methods with dispersion agree on the sign, and span 0.21 eV, or 41% of r²SCAN+rVV10's value. RPBE, without dispersion, has the opposite sign to r²SCAN+rVV10.", "zero_point_term_to_add_eV": {"r²SCAN+rVV10": 0.04}}, {"quantity": "reaction energy", "definition": "The energy of the path's end less that of the reactants apart. It's negative where the step releases energy. The product is the minimum in which this path ends, and may not be the lowest.", "eV": {"r²SCAN+rVV10": -2.18, "HSE06-D3(BJ)": -2.23, "rev-vdW-DF2": -1.9, "RPBE": -1.56}, "agreement": "The slab's 3 methods with dispersion agree on the sign, and span 0.33 eV, or 15% of r²SCAN+rVV10's value. RPBE, without dispersion, has the same sign as r²SCAN+rVV10.", "zero_point_term_to_add_eV": {"r²SCAN+rVV10": 0.06}}], "rate_constants": {"about": "log₁₀ of rates in s⁻¹ over one saddle at one site, by harmonic transition-state theory. Each takes its method's energies, and r²SCAN+rVV10's quantum vibrations of the atoms that the zero-point terms cover, with those under 50 cm⁻¹ raised to that. The spread is that of the methods with dispersion. It isn't the whole error, since tunnelling, other paths, anharmonic motion and the other atoms' entropy are left out. None is given where a barrier is too low for the theory, or from a molecule that the method binds by under 3kT. They haven't been checked against measurements, and aren't rates of growth or etching.", "tables": [{"of": "From the gas over the saddle. It's for a free site and an ideal gas at 1 Torr, and holds while adsorbed molecules mostly desorb again. None is given where they would mostly fill the site.", "rates": [{"celsius": 400, "log10_per_second": {"r²SCAN+rVV10": 3.1, "HSE06-D3(BJ)": 3.4, "rev-vdW-DF2": 1.9, "RPBE": -0.8}, "spread_in_decades": 1.5}, {"celsius": 600, "log10_per_second": {"r²SCAN+rVV10": 3.1, "HSE06-D3(BJ)": 3.4, "rev-vdW-DF2": 2.2, "RPBE": 0.1}, "spread_in_decades": 1.2}, {"celsius": 800, "log10_per_second": {"r²SCAN+rVV10": 3.1, "HSE06-D3(BJ)": 3.4, "rev-vdW-DF2": 2.4, "RPBE": 0.7}, "spread_in_decades": 1.0}, {"celsius": 1000, "log10_per_second": {"r²SCAN+rVV10": 3.2, "HSE06-D3(BJ)": 3.4, "rev-vdW-DF2": 2.6, "RPBE": 1.2}, "spread_in_decades": 0.8}]}, {"of": "From the adsorbed complex over the saddle. The molecule can desorb instead, so this doesn't rank gases by how readily they react.", "rates": [{"celsius": 400, "log10_per_second": {"r²SCAN+rVV10": 9.4, "HSE06-D3(BJ)": 8.7, "rev-vdW-DF2": 8.8, "RPBE": null}, "spread_in_decades": 0.7}, {"celsius": 600, "log10_per_second": {"r²SCAN+rVV10": 10.1, "HSE06-D3(BJ)": 9.6, "rev-vdW-DF2": 9.6, "RPBE": null}, "spread_in_decades": 0.5}, {"celsius": 800, "log10_per_second": {"r²SCAN+rVV10": 10.5, "HSE06-D3(BJ)": 10.1, "rev-vdW-DF2": 10.1, "RPBE": null}, "spread_in_decades": 0.4}, {"celsius": 1000, "log10_per_second": {"r²SCAN+rVV10": 10.8, "HSE06-D3(BJ)": 10.5, "rev-vdW-DF2": 10.5, "RPBE": null}, "spread_in_decades": 0.3}]}, {"of": "Backwards from the path's end over the saddle.", "rates": [{"celsius": 400, "log10_per_second": {"r²SCAN+rVV10": -2.8, "HSE06-D3(BJ)": -2.8, "rev-vdW-DF2": -1.8, "RPBE": -1.9}, "spread_in_decades": 1.0}, {"celsius": 600, "log10_per_second": {"r²SCAN+rVV10": 0.8, "HSE06-D3(BJ)": 0.8, "rev-vdW-DF2": 1.5, "RPBE": 1.4}, "spread_in_decades": 0.7}, {"celsius": 800, "log10_per_second": {"r²SCAN+rVV10": 3.0, "HSE06-D3(BJ)": 3.0, "rev-vdW-DF2": 3.6, "RPBE": 3.6}, "spread_in_decades": 0.6}, {"celsius": 1000, "log10_per_second": {"r²SCAN+rVV10": 4.6, "HSE06-D3(BJ)": 4.6, "rev-vdW-DF2": 5.0, "RPBE": 5.0}, "spread_in_decades": 0.4}]}]}, "notes": ["Some of this surface's bare mixed dimers have Si up, as a row's tilts were started alternating. ", "HSE06-D3(BJ)'s values are less sure, since the program warned of the surface before the step, the saddle, the path's end and the adsorbed complex (dispersion reference change)."], "states": {"about": "All of these are r²SCAN+rVV10's, unless a key names another method. An atom's number is its place in the cell, and a bonded neighbour is any atom within about 1.3 times the sum of the covalent radii, which at a saddle can be a mere contact. Energies count from the surface before the step, with any arriving gas far away. An imaginary wavenumber is from DFT's curvature along a direction that the optimiser's model gave, so its size is a lower limit. Stiff vibrations are the harmonic ones above 1300 cm⁻¹, of the atoms around the reacting bonds alone. Bader's charges are left out where their basins were doubtful, and on a slab with covalent bonds between like atoms, where their signs can mislead. Löwdin's are on another scale, and are too positive by the electrons that their orbitals miss, as their mean shows. A slab's gap and edges are those of the whole thin slab at its k-points, surface states and underside included, so they aren't the material's own. Those points omit Γ, so they can overstate even the slab's gap, and serve only to compare states. Where a molecule has no bound empty level, its LUMO is a state of its box. The dipole is the whole cell's, and is positive where its positive end is on top.", "in_order": [{"state": "the surface before the step", "is": "a minimum", "bonded_neighbours_Å": {"Si11": "Si12 2.34, Si27 2.38, Ge23 2.42", "Si12": "Si11 2.34, Ge24 2.35, Ge28 2.36"}, "loewdin_charges_e": {"Si11": -0.1, "Si12": 0.27, "mean of all atoms": 0.04}, "gap_eV": {"r²SCAN+rVV10": 0.78, "HSE06-D3(BJ)": 1.16}, "band_edges_from_the_vacuum_eV": {"r²SCAN+rVV10": {"highest_filled": -5.28, "lowest_empty": -4.5}, "HSE06-D3(BJ)": {"highest_filled": -5.42, "lowest_empty": -4.26}}, "dipole_e_Å": -0.24}, {"state": "the arriving gas", "is": "a molecule of SiH₄", "lengths_Å": {"Si145–H146": 1.48}, "stiff_vibrations_per_cm": [2237, 2242, 2243, 2244], "bonded_neighbours_Å": {"Si145": "H148 1.48, H147 1.48, H146 1.48, H149 1.48", "H146": "Si145 1.48"}, "loewdin_charges_e": {"Si145": 0.56, "H146": -0.08, "mean of all atoms": 0.05}, "homo_lumo_gap_eV": {"r²SCAN+rVV10": 8.81, "HSE06-D3(BJ)": 9.0}}, {"state": "the adsorbed complex", "is": "a minimum off the path, the lowest that was found with the gas whole, which may lie at another site", "energy_eV": -0.51, "lengths_Å": {"Si145–H146": 1.57, "H146–Si15": 1.77, "Si145–Si15": 2.95}, "stiff_vibrations_per_cm": [1730, 2239, 2272, 2291], "bonded_neighbours_Å": {"Si15": "H146 1.77, Si31 2.33, Si27 2.34, Ge16 2.49", "Si145": "H147 1.47, H149 1.47, H148 1.48, H146 1.57", "H146": "Si145 1.57, Si15 1.77"}, "loewdin_charges_e": {"Si15": 0.23, "Si145": 0.66, "H146": -0.07, "mean of all atoms": 0.04}, "gap_eV": {"r²SCAN+rVV10": 0.77, "HSE06-D3(BJ)": 1.15}, "dipole_e_Å": 0.01, "other_bonds_since_the_reactants": "Si15–H146 formed"}, {"state": "the path's start", "is": "a minimum", "energy_eV": -0.36, "lengths_Å": {"Si145–Si11": 3.66, "H146–Si12": 1.82, "Si145–H146": 1.55}}, {"state": "the saddle", "is": "a saddle", "energy_eV": -0.09, "lengths_Å": {"Si145–Si11": 2.76, "H146–Si12": 1.6, "Si145–H146": 1.73}, "angles_deg": {"H146–Si145–Si11": 82, "Si145–H146–Si12": 115}, "imaginary_wavenumber_per_cm": 189, "stiff_vibrations_per_cm": [1724, 2130, 2199, 2242], "bonded_neighbours_Å": {"Si11": "Si27 2.36, Si12 2.39, Si145 2.76, Ge23 2.40", "Si12": "H146 1.60, Ge28 2.38, Ge24 2.38, Si11 2.39, Si145 2.81", "Si145": "H149 1.48, H148 1.48, H147 1.50, H146 1.73, Si11 2.76, Si12 2.81", "H146": "Si12 1.60, Si145 1.73"}, "loewdin_charges_e": {"Si11": -0.15, "Si12": 0.25, "Si145": 0.62, "H146": -0.05, "mean of all atoms": 0.04}, "gap_eV": {"r²SCAN+rVV10": 0.79, "HSE06-D3(BJ)": 1.17}, "dipole_e_Å": -0.06}, {"state": "the path's end", "is": "a minimum", "energy_eV": -2.18, "lengths_Å": {"Si145–Si11": 2.33, "H146–Si12": 1.49, "Si145–H146": 3.94}, "stiff_vibrations_per_cm": [2155, 2191, 2202, 2211], "bonded_neighbours_Å": {"Si11": "Si145 2.33, Si27 2.35, Si12 2.39, Ge23 2.39", "Si12": "H146 1.49, Ge28 2.38, Ge24 2.38, Si11 2.39", "Si145": "H149 1.49, H147 1.49, H148 1.49, Si11 2.33", "H146": "Si12 1.49"}, "loewdin_charges_e": {"Si11": 0.04, "Si12": 0.2, "Si145": 0.42, "H146": -0.04, "mean of all atoms": 0.04}, "gap_eV": {"r²SCAN+rVV10": 0.79, "HSE06-D3(BJ)": 1.18}, "dipole_e_Å": -0.16}]}, "structures": {"about": "Positions in Å of the reacting groups and the atoms that hold them, with the vacuum along +z. The slab is periodic in its plane, so two bonded atoms may be printed a cell apart. The minima and saddles are r²SCAN+rVV10's.", "the path's start": "Si11 8.33 7.81 15.64; Si12 10.62 7.73 14.97; Ge23 7.80 5.95 14.18; Ge24 11.46 5.67 14.15; Si27 7.85 9.53 14.07; Ge28 11.45 9.72 14.00; Si145 11.13 7.78 18.00; H146 11.57 7.89 16.52; H147 12.42 7.80 18.73; H148 10.30 8.96 18.28; H149 10.42 6.50 18.15", "the saddle": "Si11 8.38 7.79 15.50; Si12 10.72 7.73 15.03; Ge23 7.80 5.89 14.15; Ge24 11.46 5.65 14.14; Si27 7.84 9.57 14.05; Ge28 11.46 9.74 14.00; Si145 9.99 7.98 17.74; H146 11.23 7.82 16.55; H147 11.22 8.12 18.56; H148 9.25 9.25 17.96; H149 9.38 6.70 18.16", "the path's end": "Si11 8.51 7.79 15.33; Si12 10.90 7.74 15.29; Ge23 7.80 5.85 14.13; Ge24 11.46 5.72 14.16; Si27 7.84 9.62 14.00; Ge28 11.45 9.68 14.03; Si145 7.55 7.92 17.45; H146 11.41 7.82 16.69; H147 8.02 9.15 18.14; H148 6.07 7.97 17.32; H149 7.92 6.73 18.26"}, "run_times": ["relaxations with the learned potential PET-MAD and D3(BJ) (144 atoms): 28 s on 8 vCPUs (Intel Xeon).", "r²SCAN+rVV10 relaxation in our DFT code, with the learned potential PET-MAD choosing the steps, 6 runs (144 to 149 atoms): 52 to 269 s each on 16 vCPUs (AMD EPYC).", "r²SCAN+rVV10 single point in our DFT code, with a search for lower electronic states, 9 runs (144 to 149 atoms): 165 to 299 s each on 16 vCPUs (AMD EPYC).", "search for the step's paths with the learned potential PET-MAD and D3(BJ), 2 runs (149 to 163 atoms): 2,375 to 4,507 s each on 16 vCPUs (AMD EPYC, Intel Xeon).", "r²SCAN+rVV10 relaxation of a molecule in our DFT code, with the learned potential PET-MAD choosing the steps (5 atoms): 19 s on 8 vCPUs (AMD EPYC).", "r²SCAN+rVV10 single point of a molecule in our DFT code, with a search for lower electronic states (5 atoms): 20 s on 8 vCPUs (AMD EPYC).", "r²SCAN+rVV10 search for saddles and their ends in our DFT code, with the learned potential PET-MAD choosing the steps (149 atoms): 791 s on 16 vCPUs (AMD EPYC).", "rev-vdW-DF2 single point of a molecule in our DFT code, with a search for lower electronic states (5 atoms): 10 s on 8 vCPUs (AMD EPYC).", "RPBE single point of a molecule in our DFT code, with a search for lower electronic states (5 atoms): 6 s on 8 vCPUs (AMD EPYC).", "HSE06-D3(BJ) single point of a molecule in our DFT code, with a search for lower electronic states (5 atoms): 15 s on 8 vCPUs (AMD EPYC).", "rev-vdW-DF2 single point in our DFT code, with a search for lower electronic states (144 atoms): 84 s on 16 vCPUs (AMD EPYC).", "RPBE single point in our DFT code, with a search for lower electronic states (144 atoms): 75 s on 16 vCPUs (AMD EPYC).", "HSE06-D3(BJ) single point in our DFT code, with a search for lower electronic states (144 atoms): 29 s on one H200.", "rev-vdW-DF2 single points on 3 structures in our DFT code, with a search for lower electronic states (149 atoms): 248 s on 16 vCPUs (AMD EPYC).", "RPBE single points on 3 structures in our DFT code, with a search for lower electronic states (149 atoms): 313 s on 16 vCPUs (AMD EPYC).", "HSE06-D3(BJ) single points on 3 structures in our DFT code, with a search for lower electronic states (149 atoms): 76 s on one H200.", "r²SCAN+rVV10 force constants by finite differences in our DFT code, 4 runs (144 to 149 atoms): 544 to 1,578 s each on 16 vCPUs (AMD EPYC).", "r²SCAN+rVV10 force constants by finite differences in our DFT code (5 atoms): 48 s on 8 vCPUs (AMD EPYC)."]}